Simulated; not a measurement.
{"formula": "BaRhSnGe", "space_group": "P4/nmm", "property": "optical response and colour of a metal", "method": {"name": "r²SCAN", "program": "dft", "known_error": "In our tests on 21 metals, its reflectance near 633 nm missed the measured one by 4 percentage points in the median, but by 19 to 28 in copper, TiN and AuAl₂, and in an earlier test by 38 in VN."}, "notes": ["The spectrum is that of independent particles, without local fields or spin–orbit coupling. The free electrons' damping isn't calculated, but taken as 0.1 eV. The transitions between bands are smeared by 0.1 eV, and their lifetimes, which would smooth peaks and dips, are left out.", "A reflectance is a flat surface's at normal incidence, and the colour is that of its mirror reflection in daylight. They and ε are means over polarisations. The film is free-standing and has that mean ε, and the sunlight is AM1.5G. The sphere is far smaller than the wavelength, and a value for a range is a mean over photon energy. The dip is the lowest clear local minimum from 390 to 750 nm, and its place is only rough.", "The lowest plasmon is taken as the first energy at which ε₁ rises through zero with an ε₂ under 2, or under 5 if that zero is sharp. The strongest peak of energy loss can lie far higher. Over 8 eV ε₁ often grazes zero, so the plasmon can be many eV wide, and another zero could have counted. Its energy hasn't been tested against measurement."], "structure": {"origin_choice": 2, "cell": {"a": 4.218, "c": 12.196}, "sites": [["Ba", "2c", 0.25, 0.25, 0.2431], ["Rh", "2a", 0.75, 0.25, 0], ["Sn", "2b", 0.75, 0.25, 0.5], ["Ge", "2c", 0.25, 0.25, 0.8981]], "relaxed_in": "r²SCAN", "starting_structure": "a calculated one from the Alexandria database"}, "values": {"unscreened_plasma_energy_of_free_electrons_eV": 4.89, "least_unscreened_plasma_energy_over_polarisations_eV": 1.52, "polarisation_of_plasmon_and_onset": "across c", "lowest_plasmon_eV": 10.94, "interband_onset_eV": null, "reflectance_percent": {"450 nm": 47, "550 nm": 47, "633 nm": 59, "650 nm": 60}, "permittivity_at_633_nm": {"ε1": -6.8, "ε2": 14}, "dip_in_reflectance": {"wavelength_nm": 420, "reflectance_percent": 43}, "interband_ε2": {"0.5 eV": 14, "0.75 eV": 16, "1 eV": 18, "1.25 eV": 21, "1.5 eV": 20, "2 eV": 12, "3 eV": 8.3, "5 eV": 5.8}, "plasmonic_quality_−ε1/ε2_at_633_nm": 0.5, "colour_CIELAB": {"L*": 76, "a*": 8, "b*": 5, "C*": 9}, "sunlight_absorbed_by_an_opaque_piece_percent": 44, "daylight_through_a_10_nm_film_percent": 38, "width_of_hyperbolic_range_eV": 0.1, "absorption_of_a_small_sphere_in_water_um2_per_um3": {"400 to 700 nm": 21, "700 to 1350 nm": 5.5}, "mean_interband_ε2_from_800_to_2500_nm": 18}, "ground_state": {"method": "r²SCAN", "program": "dft", "energy_above_hull_meV_per_atom": 104, "magnetic_order": "none"}, "notes_on_the_results": {"notes": ["The free electrons' plasma energy is 4.89 eV (5.9 across c and 1.5 along c). The plasmon is given for light polarised across c, where the crystal conducts best. With the transitions between bands, the lowest plasmon lies at 10.94 eV, where that polarisation's ε₁ rises through zero and ε₂, with the free electrons' part, is 1.1.", "Up to 8 eV, the mean ε₂ of the transitions between bands has a local peak of 22 at 1.6 eV. For light polarised across c, the ε₂ of the transitions between bands is already over 1 at 0.3 eV, the lowest energy that is looked at, so no onset is given. A clear window, in which it stays under 1 just above the plasmon, is looked for only where the plasmon lies under 5 eV.", "At 633 nm, by axis, ε is −10 + 14i across c and 0.23 + 13i along c. Depending on the polarisation, it reflects 66% across c and 46% along c, a contrast of 20 points.", "The absorption of a small sphere of it in water has no strong, clear peak between 0.5 and 5 eV, but rises to 77 μm² per μm³ by 5 eV. The sphere's plasmon needs ε₁ near −3.5 and a small ε₂.", "From 0.42 eV to 0.52 eV the crystal is hyperbolic: ε₁ is negative for one polarisation and positive for another, and in both larger in size than ε₂. The loss matters least at 0.47 eV, where ε is −127 + 47i across c and 15 + 14i along c. Its lower end is set by the positive ε₁, and just beyond it ε is 13 + 13i along c. Its upper end is set by the positive ε₁, and just beyond it ε is 15 + 15i along c."]}, "run_times": {"this_property": ["r²SCAN single point with independent-particle optics (8 atoms, 300 k-points, 75-point k-mesh for the optics, 138 bands, k·p interpolation between the k-points): 1.7 min on 4 vCPUs (Intel Xeon)."]}}